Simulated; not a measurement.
{"formula": "BaSnF4", "space_group": "P4/nmm", "property": "point defect", "of": {"defect": "K on Ba's site"}, "method": {"name": "r²SCAN+rVV10 supercell at one k-point, searched from several starting structures in PBEsol, corrected for its size, and set against HSE06's band edges", "program": "VASP 6.6.1, with our DFT code for the band edges and the permittivity, and pydefect 0.10.1 for the correction", "known_error": "Twenty-four acceptors' levels were 0.26 eV from measured ones on average, and mostly too deep; formation energies were 0.5 eV off for Schottky and Frenkel pairs, nearly all in halides, and a like calculation of neutral oxygen vacancies was 0.8 eV off."}, "notes": ["Charges from +1 to −1 were calculated, in a supercell of 60 atoms whose images lie 9.6 Å apart. There, at one mean-value k-point, away from Γ, VASP relaxed eight defect structures with PBEsol, and then, with r²SCAN+rVV10, the best at each charge that the defect held. A relaxation stops, often at its first step in the second functional, once it is predicted to gain under 4 meV more in the first or 8 meV in the second, and that gain is counted. One that runs out of steps may have up to 50 meV left. The size correction (after Kumagai and Oba) uses a static permittivity of 8 to 34 by axis.", "Only the nearest neighbours are listed, so longer bonds may be left out.", "The remaining notes are on the crystal's structure and ground state.", "The gap of a halide in r²SCAN+rVV10 is typically 25 to 35% too narrow, by our tests."], "caution": "Some of these results are doubtful; see the notes after them.", "structure": {"origin_choice": 2, "cell": {"a": 4.307, "c": 10.822}, "sites": [["Ba", "2c", 0.25, 0.25, 0.1367], ["Sn", "2c", 0.25, 0.25, 0.6199], ["F", "2a", 0.75, 0.25, 0], ["F", "2c", 0.25, 0.25, 0.8116], ["F", "4f", 0.75, 0.25, 0.3186]], "relaxed_in": "r²SCAN+rVV10", "starting_structure": "a calculated one from the Materials Project"}, "values": {"stable_charges": null, "transition_levels": null, "formation_energy_with_fermi_level_at_valence_band_top_eV": null, "formation_energy_with_fermi_level_in_mid_gap_eV": null}, "ground_state": {"method": "r²SCAN+rVV10", "program": "our DFT code", "energy_above_hull_meV_per_atom": 0, "magnetic_order": "none"}, "notes_on_the_results": {"notes": ["The band edges are HSE06's, by our DFT code, 4.4 eV apart. Aligned by the mean electrostatic potential, HSE06's valence-band top lies 0.43 eV below r²SCAN+rVV10's, and its conduction-band bottom 0.19 eV above r²SCAN+rVV10's, whose gap is 3.78 eV with the supercell's settings. These values leave out spin–orbit coupling, which narrows the ground state's gap by 0.02 eV. Unless it is said below, a deep level stays put while those edges move, so its depth changes by that edge's shift.", "The defect's levels aren't settled, since at a charge of +1 and 0 the whole cell rearranged. Started from the same rearrangement, the perfect supercell gains nothing that matters in PBEsol, so the rearrangement is the defect's own, and reaches too far for this cell.", "The study goes on without counting those runs of the defect, so none of the numbers below is settled. That leaves no calculated state at a charge of +1, though one there may be stable. It may lie far lower, so any formation energy below may be far too high, and any charge beyond those that were calculated is a guess. As the Fermi level rises through the gap, the defect's charge goes from 0 to −1. (0/−1) lies 1.32 eV above the valence-band top and 3.09 eV below the conduction-band bottom: its hole traps itself on a single Sn (one with 5 F neighbours). That comes from the closed shell's own orbital, counted from the band edge, which avoids the self-interaction that spreads such a carrier. This level moves with that edge, so HSE06's shift is no part of its depth.", "At a charge of −1, it has 12 F at 2.68 to 3.21 Å, where Ba had 12 F at 2.61 to 3.10 Å. At a charge of 0 the defect has the trapped hole. 53% of its orbital is on one Sn, with 31% in all on four F nearby. The Sn's 5 bonds to F, of 2.07 to 2.27 Å, shorten by between 0.06 and 0.20 Å. The Sn moves 0.22 Å relative to those neighbours.", "Formation energy, not settled: 0.50 eV with the Fermi level in mid-gap (1.38 eV at the valence-band top and −1.70 eV at the conduction-band bottom), under the conditions of growth that favour the defect most, with chemical potentials, counted from the elements at 0 K, of −2.93 eV for K and −5.93 eV for Ba, in equilibrium with solid BaSnF₆ from the Materials Project, solid K₂SnF₆ from the Materials Project and solid KSn₂F₅ from the Materials Project. Where the energy is below zero, the defect would form until it had moved the Fermi level.", "At a charge of 0 the defect can capture an electron from the conduction-band bottom, which frees 3.09 eV. Its luminescence isn't settled, since its levels aren't, so these numbers are only for information. The atoms then move, by 3.6 amu^½ Å in mass-weighted distance, and give 1.45 eV to phonons, so the emission peaks at 1.64 eV. Of that relaxation, 0.45 eV is the correction for the cell's size, mostly for the ions' polarisation beyond it. The motion and its forces are only those within the cell. By the forces that set off that motion, the phonons' mean energy is 48 meV, and so the Huang–Rhys factor is 30. That makes the band 0.62 eV wide at half its height in the cold, and 0.73 eV at 300 K. The two states' parabolas cross 0.46 eV up, which is the classical barrier to capture without light. Any error in HSE06's gap passes into these energies.", "At a charge of +1 and 0 at least one starting structure didn't settle, or rearranged the whole cell, and is left out.", "These further numbers aren't settled. States at a charge of +1 and 0 aren't counted, since the whole cell rearranged. If they are counted, then by r²SCAN+rVV10's own states, at +1, 0 and −1, without the trapped one, (+1/−1) lies 1.26 eV above the valence-band top, and the uncounted state at a charge of 0 misses being stable by 0.51 eV."]}, "run_times": {"this_property": ["Our DFT code, r²SCAN single point, 2 runs (12 atoms): 11 s (64 k-points) and 20 s (196 k-points) on 4 vCPUs (AMD EPYC).", "Our DFT code, r²SCAN single point with band energies, 5 runs (12 atoms): from 8 s (64 k-points, bands at 4 k-points) to 13 s (64 k-points, bands at 42 k-points) on 4 vCPUs (AMD EPYC), summing to 50 s.", "Our DFT code, HSE06 single point with band energies (12 atoms, 36 k-points, bands at 3 k-points): 40 s on 16 vCPUs (AMD EPYC).", "Our DFT code, r²SCAN DFPT Γ-point phonons, permittivity and Born charges with their ground state (12 atoms, 64 k-points, further k-points of its own for the field's response): 21 s on 16 vCPUs (AMD EPYC).", "pydefect, finite-size charge corrections, 14 runs: 2 to 3 s each on 4 vCPUs (AMD EPYC), summing to 37 s.", "Its runs, timed or not, include those on the perfect crystal, and any on an element, but not those behind its hull of competing phases."]}}